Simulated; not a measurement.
{"formula": "Au3Ge2Sb2", "space_group": "P-1", "property": "Mössbauer parameters", "of": {"nucleus": "197Au"}, "method": {"name": "r²SCAN", "program": "dft", "known_error": "Those of linear gold(I) were 11 to 38% too small, and those of square-planar gold(III) up to 1.9 mm/s off, most of all where the measured one is near zero."}, "notes": ["Spin–orbit coupling is left out, which can move the gradients at and beside Au and Sb. In our tests it moved some heavy elements' by next to nothing, and Bi's in Bi₂Se₃ by over half.", "The line was fitted to shifts from −1.47 to +2.45 mm/s, so one outside that range may be further off.", "The remaining notes are on the crystal's structure and ground state.", "The crystal's structure is within 0.1 Å of space group C2/m."], "values": {"sites": {"Au1": {"isomer_shift_mm_per_s": null, "quadrupole_splitting_mm_per_s": -1.89, "Vzz_1e21_V_per_m2": -16.8, "asymmetry": 0.59, "Vzz_axis": "towards a neighbouring Sb"}, "Au2": {"isomer_shift_mm_per_s": null, "quadrupole_splitting_mm_per_s": 0.92, "Vzz_1e21_V_per_m2": 8.41, "asymmetry": 0.44, "Vzz_axis": "at 78° to its shortest bond (to Ge)"}}}, "structure": {"cell": {"a": 4.062, "b": 6.514, "c": 6.38, "alpha": 79.2, "beta": 71.83, "gamma": 72.04}, "sites": [["Au", "1a", 0, 0, 0], ["Au", "2i", 0.1328, 0.4678, 0.2682], ["Ge", "2i", 0.4136, 0.284, 0.8864], ["Sb", "2i", 0.285, 0.8304, 0.5986]], "relaxed_in": "r²SCAN", "starting_structure": "a calculated one from the Alexandria database"}, "ground_state": {"method": "r²SCAN", "program": "dft", "energy_above_hull_meV_per_atom": 123, "magnetic_order": "none"}, "notes_on_the_results": {"notes": ["The parameters are for atoms at rest. Velocities are for the γ ray of 77.3 keV. The splitting has the sign of eQVzz, for the ground level's tabulated quadrupole moment Q of +547 mb (Stone, IAEA, INDC(NDS)-0833, 2021). A site's number counts its element's sites in the structure's order.", "At Au1 the isomer shift comes out as +3.78 mm/s.", "At Au2 the isomer shift comes out as +4.04 mm/s.", "By Löwdin's projections in the DFT code, Au1's d orbitals hold 9.56 electrons, and dxy + dx²−y² − (dxz + dyz)/2 − dz² is +0.02, with z along the axis of Vzz; Au2's d orbitals hold 9.59 electrons, and dxy + dx²−y² − (dxz + dyz)/2 − dz² is −0.04, with z along the axis of Vzz. These counts move charge from anions to cations, so they compare only between sites with like neighbours, and to about 0.03 electron. A positive imbalance makes Vzz more positive, but uneven p orbitals, which aren't counted, often outweigh it.", "The isomer shift is against a source in Pt, from the density at the nucleus by a straight line that is fitted to the measured shifts of 12 sites. It misses those by nearly a fifth of their range, so the shift isn't given as a value."]}, "run_times": {"this_property": ["r²SCAN single point with electric field gradients (7 atoms, 2,720 k-points): 78 s on 16 vCPUs (Intel Xeon).", "r²SCAN single point with electric field gradients on a coarser k-mesh as a check (7 atoms, 1,248 k-points): 26 s on 16 vCPUs (Intel Xeon).", "r²SCAN single point (7 atoms, 660 k-points): 29 s on 16 vCPUs (Intel Xeon).", "Together these used 35 vCPU-minutes."]}}